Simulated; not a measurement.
{"series": "Ions by the loss of F from TiFₙ(NH2), in the gas", "what_changes": "the number of F ligands, n", "about": "These values are gathered from the members' own records, and the series may have further members that aren't given here. A pair of members is compared in the methods that have both. The methods disagree on it if two put it in opposite orders, each by more than any stated margin, and it's otherwise too close to tell if one is within that margin. Signs are counted likewise. A percentage is null where the mean size is within the margin. Agreement between methods doesn't show that they're right.", "quantities": [{"quantity": "the threshold at 0 K of dissociative attachment, with the electron on what is lost, in eV", "methods_and_checks": ["A threshold is the least energy that an electron has to bring for the parts at rest, with no barrier or resonance calculated, and a negative one means that the step gives out energy. Single points in PySCF, in a triple-zeta basis with diffuse functions (quadruple zeta for CCSD(T)), on ωB97X-D3(BJ) structures, with a shared spin–orbit shift and, unless the value is vertical, zero-point energy. A member may never have been made. Each ion has the lowest form that any start reached. Other isomers weren't searched for, and may lie lower. Thresholds of attachment aren't checked against measurements."], "members": [{"member": "e⁻ + TiF(NH2) → Ti(NH2) + F⁻", "ωB97M-V": 3.14, "PBE0-D3(BJ)": 3.11, "r²SCAN-D4": 3.24, "B2GP-PLYP-D3(BJ)": 3.16, "CCSD(T)": 3.29}, {"member": "e⁻ + TiF2(NH2) → TiF(NH2) + F⁻", "ωB97M-V": 3.13, "PBE0-D3(BJ)": 3.15, "r²SCAN-D4": 3.31, "B2GP-PLYP-D3(BJ)": 3.13, "CCSD(T)": 3.3}, {"member": "e⁻ + TiF3(NH2) → TiF2(NH2) + F⁻", "ωB97M-V": 2.3, "PBE0-D3(BJ)": 2.42, "r²SCAN-D4": 2.73, "B2GP-PLYP-D3(BJ)": 2.43, "CCSD(T)": 2.49}], "agreement": {"margin": 0.05, "all methods": {"on_each_member's_sign": {"agree": 3, "disagree": 0}, "on_each_pair's_order": {"agree": 2, "disagree": 0, "too_close_to_tell": 1}}, "PBE0-D3(BJ) against ωB97M-V": {"on_each_member's_sign": {"agree": 3, "disagree": 0}, "on_each_pair's_order": {"agree": 2, "disagree": 0, "too_close_to_tell": 1}, "mean_difference": 0.0367, "mean_absolute_difference_as_percent_of_the_mean_size": 2.0, "mean_absolute_difference_in_changes_between_members_as_percent_of_their_mean_size": 17.9}, "r²SCAN-D4 against ωB97M-V": {"on_each_member's_sign": {"agree": 3, "disagree": 0}, "on_each_pair's_order": {"agree": 2, "disagree": 0, "too_close_to_tell": 1}, "mean_difference": 0.237, "mean_absolute_difference_as_percent_of_the_mean_size": 8.3, "mean_absolute_difference_in_changes_between_members_as_percent_of_their_mean_size": 39.3}, "B2GP-PLYP-D3(BJ) against ωB97M-V": {"on_each_member's_sign": {"agree": 3, "disagree": 0}, "on_each_pair's_order": {"agree": 2, "disagree": 0, "too_close_to_tell": 1}, "mean_difference": 0.05, "mean_absolute_difference_as_percent_of_the_mean_size": 1.8, "mean_absolute_difference_in_changes_between_members_as_percent_of_their_mean_size": 15.5}, "CCSD(T) against ωB97M-V": {"on_each_member's_sign": {"agree": 3, "disagree": 0}, "on_each_pair's_order": {"agree": 2, "disagree": 0, "too_close_to_tell": 1}, "mean_difference": 0.17, "mean_absolute_difference_as_percent_of_the_mean_size": 6.0, "mean_absolute_difference_in_changes_between_members_as_percent_of_their_mean_size": 4.8}}}, {"quantity": "the threshold at 0 K of dissociative ionisation, in eV", "methods_and_checks": ["A threshold is the least energy that an electron has to bring for the parts at rest, with no barrier or resonance calculated, and a negative one means that the step gives out energy. Single points in PySCF, in a triple-zeta basis with diffuse functions (quadruple zeta for CCSD(T)), on ωB97X-D3(BJ) structures, with a shared spin–orbit shift and, unless the value is vertical, zero-point energy. A member may never have been made. Each ion has the lowest form that any start reached. Other isomers weren't searched for, and may lie lower. The check that follows covers only the members that are marked as within it. On 16 measured thresholds of dissociative ionisation (of halomethanes, three hydrides and three carbonyls), ωB97M-V is off by a mean of 0.25 eV (2.1%), which passes the limit of 3% that was set beforehand, as do its trends."], "members": [{"member": "e⁻ + TiF(NH2) → Ti(NH2)⁺ + F + 2 e⁻", "ωB97M-V": 12.63, "PBE0-D3(BJ)": 12.63, "r²SCAN-D4": 12.92, "B2GP-PLYP-D3(BJ)": 12.73, "CCSD(T)": 12.93}, {"member": "e⁻ + TiF2(NH2) → TiF(NH2)⁺ + F + 2 e⁻", "ωB97M-V": 13.45, "PBE0-D3(BJ)": 13.38, "r²SCAN-D4": 13.61, "B2GP-PLYP-D3(BJ)": 13.5, "CCSD(T)": 13.68}, {"member": "e⁻ + TiF3(NH2) → TiF2(NH2)⁺ + F + 2 e⁻", "ωB97M-V": 13.85, "PBE0-D3(BJ)": 13.76, "r²SCAN-D4": 13.9, "B2GP-PLYP-D3(BJ)": 13.83, "CCSD(T)": 13.94}], "agreement": {"margin": 0.05, "all methods": {"on_each_member's_sign": {"agree": 3, "disagree": 0}, "on_each_pair's_order": {"agree": 3, "disagree": 0}}, "PBE0-D3(BJ) against ωB97M-V": {"on_each_member's_sign": {"agree": 3, "disagree": 0}, "on_each_pair's_order": {"agree": 3, "disagree": 0}, "mean_difference": -0.0533, "mean_absolute_difference_as_percent_of_the_mean_size": 0.4, "mean_absolute_difference_in_changes_between_members_as_percent_of_their_mean_size": 7.4}, "r²SCAN-D4 against ωB97M-V": {"on_each_member's_sign": {"agree": 3, "disagree": 0}, "on_each_pair's_order": {"agree": 3, "disagree": 0}, "mean_difference": 0.167, "mean_absolute_difference_as_percent_of_the_mean_size": 1.3, "mean_absolute_difference_in_changes_between_members_as_percent_of_their_mean_size": 19.7}, "B2GP-PLYP-D3(BJ) against ωB97M-V": {"on_each_member's_sign": {"agree": 3, "disagree": 0}, "on_each_pair's_order": {"agree": 3, "disagree": 0}, "mean_difference": 0.0433, "mean_absolute_difference_as_percent_of_the_mean_size": 0.4, "mean_absolute_difference_in_changes_between_members_as_percent_of_their_mean_size": 9.8}, "CCSD(T) against ωB97M-V": {"on_each_member's_sign": {"agree": 3, "disagree": 0}, "on_each_pair's_order": {"agree": 3, "disagree": 0}, "mean_difference": 0.207, "mean_absolute_difference_as_percent_of_the_mean_size": 1.6, "mean_absolute_difference_in_changes_between_members_as_percent_of_their_mean_size": 17.2}}}, {"quantity": "the threshold at 0 K of dissociative attachment, with the electron on what remains, in eV", "methods_and_checks": ["A threshold is the least energy that an electron has to bring for the parts at rest, with no barrier or resonance calculated, and a negative one means that the step gives out energy. Single points in PySCF, in a triple-zeta basis with diffuse functions (quadruple zeta for CCSD(T)), on ωB97X-D3(BJ) structures, with a shared spin–orbit shift and, unless the value is vertical, zero-point energy. A member may never have been made. Each ion has the lowest form that any start reached. Other isomers weren't searched for, and may lie lower. Thresholds of attachment aren't checked against measurements."], "members": [{"member": "e⁻ + TiF(NH2) → Ti(NH2)⁻ + F", "ωB97M-V": 5.75, "PBE0-D3(BJ)": 5.77, "r²SCAN-D4": 6.05, "B2GP-PLYP-D3(BJ)": 5.84, "CCSD(T)": 5.78}, {"member": "e⁻ + TiF2(NH2) → TiF(NH2)⁻ + F", "note": "In the reference determinant of CCSD(T), TiF(NH2)⁻ is a mixture of spins (⟨S²⟩ is 0.97, against 0.75 for a pure doublet), which makes CCSD(T) and B2GP-PLYP-D3(BJ) less sure.", "ωB97M-V": 5.76, "PBE0-D3(BJ)": 5.82, "r²SCAN-D4": 6.09, "B2GP-PLYP-D3(BJ)": 5.93, "CCSD(T)": 5.85}, {"member": "e⁻ + TiF3(NH2) → TiF2(NH2)⁻ + F", "note": "The methods disagree on the spin of TiF2(NH2)⁻: the triplet is lower in PBE0-D3(BJ) and B2GP-PLYP-D3(BJ), by up to 0.12 eV. The relaxed TiF2(NH2)⁻ is taken as the singlet in every method. In ωB97M-V, TiF2(NH2)⁻ is a mixture of spins (⟨S²⟩ is 0.35, against 0.00 for a pure singlet), and no energy is corrected for that.", "ωB97M-V": 5.1, "PBE0-D3(BJ)": 5.23, "r²SCAN-D4": 5.61, "B2GP-PLYP-D3(BJ)": 5.39, "CCSD(T)": 5.36}], "agreement": {"margin": 0.05, "all methods": {"on_each_member's_sign": {"agree": 3, "disagree": 0}, "on_each_pair's_order": {"agree": 2, "disagree": 0, "too_close_to_tell": 1}}, "PBE0-D3(BJ) against ωB97M-V": {"on_each_member's_sign": {"agree": 3, "disagree": 0}, "on_each_pair's_order": {"agree": 2, "disagree": 0, "too_close_to_tell": 1}, "mean_difference": 0.07, "mean_absolute_difference_as_percent_of_the_mean_size": 1.3, "mean_absolute_difference_in_changes_between_members_as_percent_of_their_mean_size": 16.7}, "r²SCAN-D4 against ωB97M-V": {"on_each_member's_sign": {"agree": 3, "disagree": 0}, "on_each_pair's_order": {"agree": 2, "disagree": 0, "too_close_to_tell": 1}, "mean_difference": 0.38, "mean_absolute_difference_as_percent_of_the_mean_size": 6.9, "mean_absolute_difference_in_changes_between_members_as_percent_of_their_mean_size": 31.8}, "B2GP-PLYP-D3(BJ) against ωB97M-V": {"on_each_member's_sign": {"agree": 3, "disagree": 0}, "on_each_pair's_order": {"agree": 2, "disagree": 0, "too_close_to_tell": 1}, "mean_difference": 0.183, "mean_absolute_difference_as_percent_of_the_mean_size": 3.3, "mean_absolute_difference_in_changes_between_members_as_percent_of_their_mean_size": 30.3}, "CCSD(T) against ωB97M-V": {"on_each_member's_sign": {"agree": 3, "disagree": 0}, "on_each_pair's_order": {"agree": 2, "disagree": 0, "too_close_to_tell": 1}, "mean_difference": 0.127, "mean_absolute_difference_as_percent_of_the_mean_size": 2.3, "mean_absolute_difference_in_changes_between_members_as_percent_of_their_mean_size": 34.8}}}]}